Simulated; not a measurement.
{"formula": "CaRh4In", "space_group": "F-43m", "property": "orbital make-up of the electronic states", "method": {"name": "r²SCAN, with Löwdin's projections of the states", "program": "our DFT code", "known_error": "In our tests on 61 crystals, our DFT code and VASP agreed within 0.05 eV on a centre and 1 point on a share nine times in ten, but another choice of orbitals often changes a share by 10 to 60% of itself, and typically moves a centre by 0.1 eV, or by 0.3 for an early metal's d and 0.7 for a metal's p."}, "notes": ["Our DFT code projects the states on free atoms' orbitals, made orthogonal by Löwdin's method, and our own script averages over energy, so counts and shares are approximate.", "A shell's centre is the mean energy of the middle 80% of its filled states, over all its element's atoms, and its marks are the means around their 10% and 90% points. Its count includes its share of the bonds, so a formally empty shell has one too.", "Energies are from the Fermi level, and states are counted down to −12 eV, or −17 for In 5s and In 5p. A shell may have gaps between its marks, so its centre is a mean and needn't be a level. Weight in a distant band can pull a mark far out, and the centre too.", "Densities of states are of both spins, and are converged to about 5%, except beside narrow peaks and in dips. Those at the Fermi level are averaged over about 0.1 eV, so beside a steep edge they take in its tail.", "The rest of the states lies in shells that aren't named, such as most elements' outer s, or in no orbital, as between the atoms. Most metals' empty p shells aren't projected on, so their neighbours' counts and shares take in part of that weight.", "The empty d shell of Ca is projected on for the shares, and not for the counts.", "The d shell of Ca is wide enough to take in part of the neighbours' states, so its weight at the Fermi level can be too high.", "These states are calculated without spin–orbit coupling, which would split In 5p."], "values": {"filled_shells": {"Rh 4d": {"electrons_per_atom": 8.4, "centre_eV": -2.42, "lower_mark_eV": -4.5, "upper_mark_eV": -0.5}, "In 5s": {"electrons_per_atom": 1.2, "centre_eV": -6.42, "lower_mark_eV": -7.2, "upper_mark_eV": -3.1}, "In 5p": {"electrons_per_atom": 2.1, "centre_eV": -3.22, "lower_mark_eV": -4.6, "upper_mark_eV": -1.3}}, "states_at_the_fermi_level_per_eV_per_atom": 0.72, "mean_states_per_eV_per_atom_in_ranges_from_the_fermi_level": {"−1.5 to 0 eV": 1.36, "−0.3 to 0 eV": 1.01, "0 to 0.3 eV": 0.95, "0 to 1.5 eV": 0.59}, "shares_at_the_fermi_level_percent": {"Rh 4d": 86, "Ca 3d": 4, "In 5s": 3, "In 5p": 2, "the rest": 6}, "states_at_the_fermi_level_per_eV_per_atom_of_its_element": {"Ca 3d": 0.17, "Rh 4d": 0.93, "In 5s": 0.12, "In 5p": 0.088}}, "structure": {"cell": {"a": 7.401}, "sites": [["Ca", "4a", 0, 0, 0], ["Rh", "16e", 0.6245, 0.6245, 0.6245], ["In", "4c", 0.25, 0.25, 0.25]], "relaxed_in": "r²SCAN", "starting_structure": "a calculated one from the Alexandria database"}, "ground_state": {"method": "r²SCAN", "program": "our DFT code", "energy_above_hull_meV_per_atom": 85, "magnetic_order": "none"}, "notes_on_the_results": {"notes": ["Within 1.5 eV of the Fermi level the density of states, per eV and atom and averaged over about 0.1 eV, is highest (2.33) at −0.65 eV. It stays above half of that from −0.93 to −0.48 eV. Within 1.5 eV of the Fermi level it is lowest (0.38) at +0.90 eV."]}, "run_times": {"this_property": ["Our DFT code, r²SCAN single point with density of states, 2 runs (6 atoms, 8×8×8 k-mesh, 15×15×15 k-mesh for the density of states): 15 to 41 s each on 4 vCPUs.", "Of these, the runs added for the analysis of the shells (methods run: r²SCAN) used 2.7 vCPU-minutes.", "Of these, the runs added for the analysis of the Fermi level (methods run: r²SCAN) used 60 vCPU-seconds.", "A calculation may also rest on runs that weren't added for it."]}}